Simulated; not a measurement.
{"formula": "Na6TeO6", "space_group": "R-3", "property": "orbital make-up of the electronic states", "method": {"name": "r²SCAN, with Löwdin's projections of the states", "program": "our DFT code", "known_error": "In our tests on 61 crystals, our DFT code and VASP agreed within 0.05 eV on a centre and 1 point on a share nine times in ten, but another choice of orbitals often changes a share by 10 to 60% of itself, and typically moves a centre by 0.1 eV, or by 0.3 for an early metal's d and 0.7 for a metal's p."}, "notes": ["Our DFT code projects the states on free atoms' orbitals, made orthogonal by Löwdin's method, and our own script averages over energy, so counts and shares are approximate.", "A shell's centre is the mean energy of the middle 80% of its filled states, over all its element's atoms, and its marks are the means around their 10% and 90% points. Its count includes its share of the bonds, so a formally empty shell has one too.", "What a shell has below the lowest energy that is counted, as in the 2s bands of N, O and F, is left out, so its count can be short.", "Energies are from the valence-band top, and states are counted down to −12 eV, or −17 for Te 5s. A shell may have gaps between its marks, so its centre is a mean and needn't be a level. Weight in a distant band can pull a mark far out, and the centre too.", "The shares of the highest filled and the lowest empty state are means over any states that are degenerate with them. Those within 0.3 eV can differ, since a flatter band nearby can outweigh that state.", "These states are calculated without spin–orbit coupling, which would split Te 5p.", "The remaining notes are on the crystal's structure and ground state.", "The gap in r²SCAN is typically 20 to 30% too narrow, by our tests."], "caution": "Some of these results are doubtful; see the notes after them.", "structure": {"cell": {"a": 8.933, "c": 7.303}, "sites": [["Na", "18f", 0.047, 0.2621, 0.6677], ["Te", "3a", 0, 0, 0], ["O", "18f", 0.0446, 0.1969, 0.1569]], "relaxed_in": "r²SCAN", "starting_structure": "a calculated one, made by putting other elements into a structure from the Materials Project or the Crystallography Open Database and relaxing it with the learned potential PET-OMat"}, "values": {"filled_shells": {"Te 5s": {"electrons_per_atom": 0.7, "centre_eV": -8.48, "lower_mark_eV": -8.6, "upper_mark_eV": -8.4}, "Te 5p": {"electrons_per_atom": 1.3, "centre_eV": -4.32, "lower_mark_eV": -4.4, "upper_mark_eV": -4.2}, "O 2p": {"electrons_per_atom": 5.2, "centre_eV": -1.42, "lower_mark_eV": -4.1, "upper_mark_eV": -0.1}}, "shares_within_0.3_eV_of_the_valence_band_top_percent": {"O 2p": 98, "the rest": 2}, "shares_within_0.3_eV_of_the_conduction_band_bottom_percent": {"O 2p": 16, "Te 5s": 5, "the rest": 79}, "shares_of_the_highest_filled_state_percent": {"O 2p": 99, "the rest": 1}, "shares_of_the_lowest_empty_state_percent": {"O 2p": 12, "Te 5s": 5, "the rest": 83}}, "ground_state": {"method": "r²SCAN", "program": "our DFT code", "energy_above_hull_meV_per_atom": 0, "magnetic_order": "none"}, "notes_on_the_results": {"notes": ["The rest of the states lies in shells that aren't named, such as most elements' outer s, or in no orbital, as between the atoms. At the conduction-band bottom it is so large that the named shells are a poor description. Most metals' empty p shells aren't projected on, so their neighbours' counts and shares take in part of that weight."]}, "run_times": {"this_property": ["Our DFT code, r²SCAN single point with density of states (13 atoms, 5×5×5 k-mesh, 11×11×11 k-mesh for the density of states): 21 s on 16 vCPUs (Intel Xeon)."]}}